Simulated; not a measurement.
{"formula": "K3Tl2InO6", "space_group": "C2/m", "property": "band gap", "method": {"name": "HSE06, without phonons or spin–orbit coupling, but for the values that name the coupling", "program": "dft", "known_error": "In our tests on 31 oxides and halides of Zn, Cd, Ga, In, Ge, Sn or Sb, HSE06's gap was nearly always narrower than the measured one, by 0.55 eV on average."}, "notes": ["HSE06's band edges were sought on its k-mesh, at points where the ground state's bands lie at or near their edges, and where its own levels pointed to a narrower gap. So a place that symmetry doesn't fix is usually taken from those bands, and is only rough.", "The change that spin–orbit coupling makes to the gap is from HSE06 made self-consistent with it.", "Coordinates of k are in the reciprocal axes of the conventional cell."], "structure": {"cell": {"a": 5.893, "b": 10.206, "c": 6.412, "beta": 107.85}, "sites": [["K", "2a", 0, 0, 0], ["K", "4g", 0, 0.3314, 0], ["Tl", "4h", 0, 0.1665, 0.5], ["In", "2d", 0, 0.5, 0.5], ["O", "4i", 0.2431, 0, 0.6928], ["O", "8j", 0.2248, 0.3394, 0.6923]], "relaxed_in": "r²SCAN", "starting_structure": "a calculated one from the Alexandria database"}, "values": {"band_gap_eV": 2.43, "gap_type": "indirect", "valence_top_at": "near k = (0.62, 0.02, 0.04)", "conduction_bottom_at": "Γ", "least_direct_gap_eV": 2.55, "least_direct_gap_at": "Γ", "band_gap_with_spin_orbit_eV": 2.41, "least_direct_gap_with_spin_orbit_eV": 2.52}, "ground_state": {"method": "r²SCAN", "program": "dft", "energy_above_hull_meV_per_atom": 2, "band_gap_eV": 1.62, "band_gap_with_spin_orbit_eV": 1.59, "magnetic_order": "none"}, "run_times": {"this_property": ["HSE06 single point with band energies, 2 runs (12 atoms): 20 s (3×3×3 k-mesh, bands at 2 k-points) and 32 s (63 k-points, bands at 6 k-points) on 16 vCPUs (Intel Xeon).", "HSE06+SOC single point with band energies (12 atoms, 3×3×3 k-mesh, bands at 2 k-points): 94 s on 16 vCPUs (Intel Xeon).", "Together these used 39 vCPU-minutes."]}}